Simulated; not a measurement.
{"series": "Quadrupole couplings: perfect cells of amorphous In–Ga–Zn oxide (In:Ga:Zn = 1:1:4)", "what_changes": "the cell, or the atom", "about": "These values are gathered from the members' own records, and the series may have further members that aren't given here. A pair of members is compared in the methods that have both. The methods disagree on it if two put it in opposite orders, each by more than any stated margin, and it's otherwise too close to tell if one is within that margin. Signs are counted likewise. A percentage is null where the mean size is within the margin. Agreement between methods doesn't show that they're right.", "quantities": [{"quantity": "the mean size of ¹¹⁵In's C_Q over a cell's atoms, in MHz", "methods_and_checks": ["Plane-wave PAW DFT in VASP 6.6.1, with the potentials In_d, Ga_d_GW, Zn, O and H, at 450 eV, in a periodic amorphous cell of about 72 metal atoms, made self-consistent at the one k-point (¼, ¼, ¼). Each run begins with a rough one in PBEsol, which in a charged cell gives a BRMIX warning, as it starts from neutral atoms. Every run is a single point at a structure that r²SCAN relaxed in our DFT code, in a cell that a learned potential had quenched. r²SCAN and LAK are meta-GGAs, and HSE06 is a screened hybrid. A quadrupole coupling, as NMR sees it, is C_Q = eQV_zz/h, where V_zz is the largest principal value in size of the electric field gradient at the nucleus, with the atoms at rest and no spin. η is that tensor's asymmetry, from 0 to 1, and near 1 the sign of C_Q means little. Q is 2.85783 for ²H, −25.58 for ¹⁷O, 772 for ¹¹⁵In, 107 for ⁷¹Ga and 122 for ⁶⁷Zn, in mb (Pyykkö, Mol. Phys. 116, 1328, 2018), the last good to 8%. The cores are frozen, so their polarisation is left out. Semicore r²SCAN frees the s and p shells under the metals' d shells, with their _sv_GW potentials at 520 eV. In, Ga and Zn count as bonded to O within 2.65, 2.35 and 2.5 Å, and to H within 2.45, 2.2 and 2.25, and H to O within 1.3. Against PySCF's r²SCAN with all electrons in 11 small molecules, the gradients at In, Ga and Zn were on average 10 to 12% too small with the usual potentials, and 2 to 4% with semicore ones, which free the next s and p shells. With either they were about 4% too small at O, and 3% too large at H. In four cells of amorphous InGaZnO₄, semicore potentials raised In's by 10%, Ga's by 9% and Zn's by 4%. No value here is corrected for that. In five defects' cells with the usual potentials, a cutoff of 600 eV or four k-points moved an element's in r²SCAN by under 1% on average. No larger cell was tried, and no second code has repeated a film. Against seven measured couplings of Zn, Ga and O in crystalline oxides and hydroxides, r²SCAN's median miss was 20%, which misses our bar of 15%, LAK's 20% and HSE06's 18%. r²SCAN's were 20 to 26% too small at three Ga, 43% at the one Zn, and up to 17% too large at three O. With semicore potentials, which we tried afterwards, its median miss was 18%. We found none at In or H, or in a film."], "members": [{"member": "cell 1", "r²SCAN": 195.0, "LAK": 193.0, "HSE06": 206.0, "semicore r²SCAN": 217.0}, {"member": "cell 2", "r²SCAN": 188.0, "LAK": 187.0, "HSE06": 199.0, "semicore r²SCAN": 207.0}, {"member": "cell 3", "r²SCAN": 214.0, "LAK": 213.0, "HSE06": 226.0, "semicore r²SCAN": 233.0}, {"member": "cell 4", "r²SCAN": 202.0, "LAK": 200.0, "HSE06": 214.0, "semicore r²SCAN": 223.0}, {"member": "cell 5", "r²SCAN": 172.0, "LAK": 171.0, "HSE06": 183.0, "semicore r²SCAN": 188.0}, {"member": "cell 6", "r²SCAN": 235.0, "LAK": 233.0, "HSE06": 249.0, "semicore r²SCAN": 256.0}], "agreement": {"margin": 2.0, "all methods": {"on_each_member's_sign": {"agree": 6, "disagree": 0}, "on_each_pair's_order": {"agree": 15, "disagree": 0}}, "LAK against r²SCAN": {"on_each_member's_sign": {"agree": 6, "disagree": 0}, "on_each_pair's_order": {"agree": 15, "disagree": 0}, "mean_difference": -1.5, "mean_absolute_difference_as_percent_of_the_mean_size": 0.7, "mean_absolute_difference_in_changes_between_members_as_percent_of_their_mean_size": 2.2}, "HSE06 against r²SCAN": {"on_each_member's_sign": {"agree": 6, "disagree": 0}, "on_each_pair's_order": {"agree": 15, "disagree": 0}, "mean_difference": 11.8, "mean_absolute_difference_as_percent_of_the_mean_size": 5.9, "mean_absolute_difference_in_changes_between_members_as_percent_of_their_mean_size": 4.7}, "semicore r²SCAN against r²SCAN": {"on_each_member's_sign": {"agree": 6, "disagree": 0}, "on_each_pair's_order": {"agree": 15, "disagree": 0}, "mean_difference": 19.7, "mean_absolute_difference_as_percent_of_the_mean_size": 9.8, "mean_absolute_difference_in_changes_between_members_as_percent_of_their_mean_size": 9.5}}}, {"quantity": "the mean size of ⁷¹Ga's C_Q over a cell's atoms, in MHz", "methods_and_checks": ["Plane-wave PAW DFT in VASP 6.6.1, with the potentials In_d, Ga_d_GW, Zn, O and H, at 450 eV, in a periodic amorphous cell of about 72 metal atoms, made self-consistent at the one k-point (¼, ¼, ¼). Each run begins with a rough one in PBEsol, which in a charged cell gives a BRMIX warning, as it starts from neutral atoms. Every run is a single point at a structure that r²SCAN relaxed in our DFT code, in a cell that a learned potential had quenched. r²SCAN and LAK are meta-GGAs, and HSE06 is a screened hybrid. A quadrupole coupling, as NMR sees it, is C_Q = eQV_zz/h, where V_zz is the largest principal value in size of the electric field gradient at the nucleus, with the atoms at rest and no spin. η is that tensor's asymmetry, from 0 to 1, and near 1 the sign of C_Q means little. Q is 2.85783 for ²H, −25.58 for ¹⁷O, 772 for ¹¹⁵In, 107 for ⁷¹Ga and 122 for ⁶⁷Zn, in mb (Pyykkö, Mol. Phys. 116, 1328, 2018), the last good to 8%. The cores are frozen, so their polarisation is left out. Semicore r²SCAN frees the s and p shells under the metals' d shells, with their _sv_GW potentials at 520 eV. In, Ga and Zn count as bonded to O within 2.65, 2.35 and 2.5 Å, and to H within 2.45, 2.2 and 2.25, and H to O within 1.3. Against PySCF's r²SCAN with all electrons in 11 small molecules, the gradients at In, Ga and Zn were on average 10 to 12% too small with the usual potentials, and 2 to 4% with semicore ones, which free the next s and p shells. With either they were about 4% too small at O, and 3% too large at H. In four cells of amorphous InGaZnO₄, semicore potentials raised In's by 10%, Ga's by 9% and Zn's by 4%. No value here is corrected for that. In five defects' cells with the usual potentials, a cutoff of 600 eV or four k-points moved an element's in r²SCAN by under 1% on average. No larger cell was tried, and no second code has repeated a film. Against seven measured couplings of Zn, Ga and O in crystalline oxides and hydroxides, r²SCAN's median miss was 20%, which misses our bar of 15%, LAK's 20% and HSE06's 18%. r²SCAN's were 20 to 26% too small at three Ga, 43% at the one Zn, and up to 17% too large at three O. With semicore potentials, which we tried afterwards, its median miss was 18%. We found none at In or H, or in a film."], "members": [{"member": "cell 1", "r²SCAN": 15.6, "LAK": 15.6, "HSE06": 16.2, "semicore r²SCAN": 17.0}, {"member": "cell 2", "r²SCAN": 15.2, "LAK": 15.2, "HSE06": 15.8, "semicore r²SCAN": 16.7}, {"member": "cell 3", "r²SCAN": 13.8, "LAK": 13.9, "HSE06": 14.4, "semicore r²SCAN": 15.2}, {"member": "cell 4", "r²SCAN": 15.5, "LAK": 15.6, "HSE06": 16.3, "semicore r²SCAN": 17.2}, {"member": "cell 5", "r²SCAN": 12.0, "LAK": 12.0, "HSE06": 12.5, "semicore r²SCAN": 13.3}, {"member": "cell 6", "r²SCAN": 14.4, "LAK": 14.5, "HSE06": 15.1, "semicore r²SCAN": 15.9}], "agreement": {"margin": 0.2, "all methods": {"on_each_member's_sign": {"agree": 6, "disagree": 0}, "on_each_pair's_order": {"agree": 14, "disagree": 0, "too_close_to_tell": 1}}, "LAK against r²SCAN": {"on_each_member's_sign": {"agree": 6, "disagree": 0}, "on_each_pair's_order": {"agree": 14, "disagree": 0, "too_close_to_tell": 1}, "mean_difference": 0.05, "mean_absolute_difference_as_percent_of_the_mean_size": 0.3, "mean_absolute_difference_in_changes_between_members_as_percent_of_their_mean_size": 3.8}, "HSE06 against r²SCAN": {"on_each_member's_sign": {"agree": 6, "disagree": 0}, "on_each_pair's_order": {"agree": 14, "disagree": 0, "too_close_to_tell": 1}, "mean_difference": 0.633, "mean_absolute_difference_as_percent_of_the_mean_size": 4.4, "mean_absolute_difference_in_changes_between_members_as_percent_of_their_mean_size": 7.5}, "semicore r²SCAN against r²SCAN": {"on_each_member's_sign": {"agree": 6, "disagree": 0}, "on_each_pair's_order": {"agree": 14, "disagree": 0, "too_close_to_tell": 1}, "mean_difference": 1.47, "mean_absolute_difference_as_percent_of_the_mean_size": 10.2, "mean_absolute_difference_in_changes_between_members_as_percent_of_their_mean_size": 10.0}}}, {"quantity": "the mean size of ⁶⁷Zn's C_Q over a cell's atoms, in MHz", "methods_and_checks": ["Plane-wave PAW DFT in VASP 6.6.1, with the potentials In_d, Ga_d_GW, Zn, O and H, at 450 eV, in a periodic amorphous cell of about 72 metal atoms, made self-consistent at the one k-point (¼, ¼, ¼). Each run begins with a rough one in PBEsol, which in a charged cell gives a BRMIX warning, as it starts from neutral atoms. Every run is a single point at a structure that r²SCAN relaxed in our DFT code, in a cell that a learned potential had quenched. r²SCAN and LAK are meta-GGAs, and HSE06 is a screened hybrid. A quadrupole coupling, as NMR sees it, is C_Q = eQV_zz/h, where V_zz is the largest principal value in size of the electric field gradient at the nucleus, with the atoms at rest and no spin. η is that tensor's asymmetry, from 0 to 1, and near 1 the sign of C_Q means little. Q is 2.85783 for ²H, −25.58 for ¹⁷O, 772 for ¹¹⁵In, 107 for ⁷¹Ga and 122 for ⁶⁷Zn, in mb (Pyykkö, Mol. Phys. 116, 1328, 2018), the last good to 8%. The cores are frozen, so their polarisation is left out. Semicore r²SCAN frees the s and p shells under the metals' d shells, with their _sv_GW potentials at 520 eV. In, Ga and Zn count as bonded to O within 2.65, 2.35 and 2.5 Å, and to H within 2.45, 2.2 and 2.25, and H to O within 1.3. Against PySCF's r²SCAN with all electrons in 11 small molecules, the gradients at In, Ga and Zn were on average 10 to 12% too small with the usual potentials, and 2 to 4% with semicore ones, which free the next s and p shells. With either they were about 4% too small at O, and 3% too large at H. In four cells of amorphous InGaZnO₄, semicore potentials raised In's by 10%, Ga's by 9% and Zn's by 4%. No value here is corrected for that. In five defects' cells with the usual potentials, a cutoff of 600 eV or four k-points moved an element's in r²SCAN by under 1% on average. No larger cell was tried, and no second code has repeated a film. Against seven measured couplings of Zn, Ga and O in crystalline oxides and hydroxides, r²SCAN's median miss was 20%, which misses our bar of 15%, LAK's 20% and HSE06's 18%. r²SCAN's were 20 to 26% too small at three Ga, 43% at the one Zn, and up to 17% too large at three O. With semicore potentials, which we tried afterwards, its median miss was 18%. We found none at In or H, or in a film."], "members": [{"member": "cell 1", "r²SCAN": 18.9, "LAK": 19.3, "HSE06": 19.4, "semicore r²SCAN": 19.6}, {"member": "cell 2", "r²SCAN": 20.5, "LAK": 20.8, "HSE06": 21.1, "semicore r²SCAN": 21.4}, {"member": "cell 3", "r²SCAN": 18.3, "LAK": 18.6, "HSE06": 18.8, "semicore r²SCAN": 18.8}, {"member": "cell 4", "r²SCAN": 21.4, "LAK": 21.8, "HSE06": 22.0, "semicore r²SCAN": 22.3}, {"member": "cell 5", "r²SCAN": 22.3, "LAK": 22.7, "HSE06": 22.9, "semicore r²SCAN": 23.3}, {"member": "cell 6", "r²SCAN": 19.1, "LAK": 19.4, "HSE06": 19.6, "semicore r²SCAN": 19.8}], "agreement": {"margin": 0.2, "all methods": {"on_each_member's_sign": {"agree": 6, "disagree": 0}, "on_each_pair's_order": {"agree": 14, "disagree": 0, "too_close_to_tell": 1}}, "LAK against r²SCAN": {"on_each_member's_sign": {"agree": 6, "disagree": 0}, "on_each_pair's_order": {"agree": 14, "disagree": 0, "too_close_to_tell": 1}, "mean_difference": 0.35, "mean_absolute_difference_as_percent_of_the_mean_size": 1.7, "mean_absolute_difference_in_changes_between_members_as_percent_of_their_mean_size": 3.1}, "HSE06 against r²SCAN": {"on_each_member's_sign": {"agree": 6, "disagree": 0}, "on_each_pair's_order": {"agree": 14, "disagree": 0, "too_close_to_tell": 1}, "mean_difference": 0.55, "mean_absolute_difference_as_percent_of_the_mean_size": 2.7, "mean_absolute_difference_in_changes_between_members_as_percent_of_their_mean_size": 3.1}, "semicore r²SCAN against r²SCAN": {"on_each_member's_sign": {"agree": 6, "disagree": 0}, "on_each_pair's_order": {"agree": 14, "disagree": 0, "too_close_to_tell": 1}, "mean_difference": 0.783, "mean_absolute_difference_as_percent_of_the_mean_size": 3.9, "mean_absolute_difference_in_changes_between_members_as_percent_of_their_mean_size": 11.4}}}, {"quantity": "the mean size of ¹⁷O's C_Q over a cell's atoms, in MHz", "methods_and_checks": ["Plane-wave PAW DFT in VASP 6.6.1, with the potentials In_d, Ga_d_GW, Zn, O and H, at 450 eV, in a periodic amorphous cell of about 72 metal atoms, made self-consistent at the one k-point (¼, ¼, ¼). Each run begins with a rough one in PBEsol, which in a charged cell gives a BRMIX warning, as it starts from neutral atoms. Every run is a single point at a structure that r²SCAN relaxed in our DFT code, in a cell that a learned potential had quenched. r²SCAN and LAK are meta-GGAs, and HSE06 is a screened hybrid. A quadrupole coupling, as NMR sees it, is C_Q = eQV_zz/h, where V_zz is the largest principal value in size of the electric field gradient at the nucleus, with the atoms at rest and no spin. η is that tensor's asymmetry, from 0 to 1, and near 1 the sign of C_Q means little. Q is 2.85783 for ²H, −25.58 for ¹⁷O, 772 for ¹¹⁵In, 107 for ⁷¹Ga and 122 for ⁶⁷Zn, in mb (Pyykkö, Mol. Phys. 116, 1328, 2018), the last good to 8%. The cores are frozen, so their polarisation is left out. Semicore r²SCAN frees the s and p shells under the metals' d shells, with their _sv_GW potentials at 520 eV. In, Ga and Zn count as bonded to O within 2.65, 2.35 and 2.5 Å, and to H within 2.45, 2.2 and 2.25, and H to O within 1.3. Against PySCF's r²SCAN with all electrons in 11 small molecules, the gradients at In, Ga and Zn were on average 10 to 12% too small with the usual potentials, and 2 to 4% with semicore ones, which free the next s and p shells. With either they were about 4% too small at O, and 3% too large at H. In four cells of amorphous InGaZnO₄, semicore potentials raised In's by 10%, Ga's by 9% and Zn's by 4%. No value here is corrected for that. In five defects' cells with the usual potentials, a cutoff of 600 eV or four k-points moved an element's in r²SCAN by under 1% on average. No larger cell was tried, and no second code has repeated a film. Against seven measured couplings of Zn, Ga and O in crystalline oxides and hydroxides, r²SCAN's median miss was 20%, which misses our bar of 15%, LAK's 20% and HSE06's 18%. r²SCAN's were 20 to 26% too small at three Ga, 43% at the one Zn, and up to 17% too large at three O. With semicore potentials, which we tried afterwards, its median miss was 18%. We found none at In or H, or in a film."], "members": [{"member": "cell 1", "r²SCAN": 3.11, "LAK": 2.93, "HSE06": 3.24, "semicore r²SCAN": 3.1}, {"member": "cell 2", "r²SCAN": 2.97, "LAK": 2.82, "HSE06": 3.09, "semicore r²SCAN": 2.96}, {"member": "cell 3", "r²SCAN": 3.09, "LAK": 2.91, "HSE06": 3.22, "semicore r²SCAN": 3.08}, {"member": "cell 4", "r²SCAN": 3.07, "LAK": 2.89, "HSE06": 3.2, "semicore r²SCAN": 3.07}, {"member": "cell 5", "r²SCAN": 3.19, "LAK": 3.0, "HSE06": 3.32, "semicore r²SCAN": 3.19}, {"member": "cell 6", "r²SCAN": 3.01, "LAK": 2.84, "HSE06": 3.14, "semicore r²SCAN": 3.01}], "agreement": {"margin": 0.02, "all methods": {"on_each_member's_sign": {"agree": 6, "disagree": 0}, "on_each_pair's_order": {"agree": 12, "disagree": 0, "too_close_to_tell": 3}}, "LAK against r²SCAN": {"on_each_member's_sign": {"agree": 6, "disagree": 0}, "on_each_pair's_order": {"agree": 12, "disagree": 0, "too_close_to_tell": 3}, "mean_difference": -0.175, "mean_absolute_difference_as_percent_of_the_mean_size": 5.7, "mean_absolute_difference_in_changes_between_members_as_percent_of_their_mean_size": 16.2}, "HSE06 against r²SCAN": {"on_each_member's_sign": {"agree": 6, "disagree": 0}, "on_each_pair's_order": {"agree": 13, "disagree": 0, "too_close_to_tell": 2}, "mean_difference": 0.128, "mean_absolute_difference_as_percent_of_the_mean_size": 4.2, "mean_absolute_difference_in_changes_between_members_as_percent_of_their_mean_size": 3.5}, "semicore r²SCAN against r²SCAN": {"on_each_member's_sign": {"agree": 6, "disagree": 0}, "on_each_pair's_order": {"agree": 13, "disagree": 0, "too_close_to_tell": 2}, "mean_difference": -0.005, "mean_absolute_difference_as_percent_of_the_mean_size": 0.2, "mean_absolute_difference_in_changes_between_members_as_percent_of_their_mean_size": 6.3}}}]}